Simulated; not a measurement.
{"formula": "Sc6CoNi5", "space_group": "Cmmm", "property": "relaxed structure and formation energy", "method": {"name": "r²SCAN", "program": "dft", "known_error": "On magnetic metals in our tests, it missed measured formation enthalpies by 0.08 eV per atom and volumes by 2% on average. Its competing phases and elements may have used any of our builds. Put on one zero, their energies agreed within 0.13 meV per atom in nine of ten, but about one magnetic run in fifty ended in another state."}, "notes": ["A learned potential took the relaxation's first steps, and DFT finished it. No distortion of lower symmetry was looked for, except any that an order of spins or orbitals brings, so the crystal may be unstable against one.", "The hull is built from a list of measured and predicted phases of these elements, in the same method. Most of those were relaxed by a learned potential and then loosely by DFT, which in a few left the potential's cell as it was.", "In our tests the cohesive energies of 22 transition metals missed by 0.4 eV per atom on average, and a compound carries its elements' errors in proportion.", "The states at the Fermi level are averaged over about 0.1 eV.", "A label such as Sc1 counts that element's sites, in the structure's order.", "The formation energy is relative to hcp Sc (ferromagnetic in r²SCAN, unlike the real metal; the moments lower that metal by about 40 meV per Sc atom), ferromagnetic fcc Co (lower in r²SCAN than its usual form) and ferromagnetic fcc Ni.", "Our list of phases has no other structure of this formula, so none was compared.", "r²SCAN puts the magnetic metals Cr, Fe and Co too low in energy beside many of their compounds, so one that has been made can seem unstable, most of all where that element is among its competing phases. In our tests, the formation energies of CoSb, Co₂P, Zr₂Co, HfCo₂, FeGe, FeSi and Cr₃Si lay about 0.1 to 0.2 eV per atom above measured ones, but those of Pt's alloys with Cr or Fe (CrPt₃, FePt, FePt₃ and Fe₃Pt) lay about as far below.", "r²SCAN can give a metal moments that are too large, or that the real one lacks, and can choose the wrong order."], "values": {"formation_energy_eV_per_atom": -0.438, "energy_above_hull_meV_per_atom": 6, "cohesive_energy_eV_per_atom": 4.78, "band_gap_eV": 0.0, "states_at_fermi_level_per_eV_per_atom": 0.52, "unenhanced_sommerfeld_coefficient_mJ_per_K2_per_mol_of_atoms": 1.21, "density_g_per_cm3": 5.51, "volume_Å3_per_atom": 15.62, "magnetic_order": "antiferromagnetic", "kind_of_order_is_decided_in_this_method": true, "net_moment_μB_per_formula_unit": 0.0, "dimensions_of_bonding": 3, "is_polar": false, "nearest_neighbours_Å": {"Sc–Co": 2.72, "Sc–Ni": 2.72}, "neighbours": {"Sc1": "6 Ni (2 at 2.72, 2 at 2.73 and 2 at 2.74 Å), 2 Co at 2.72 Å and 6 Sc (1 at 3.13 and 5 at 3.15 Å)", "Sc2": "7 Ni (3 at 2.72 and 4 at 2.73 Å), 1 Co at 2.72 Å and 6 Sc (1 at 3.13 and 5 at 3.15 Å)", "Co": "8 Sc at 2.72 Å and 6 Ni (2 at 3.14 and 4 at 3.15 Å)", "Ni1": "8 Sc at 2.73 Å, 2 Co at 3.14 Å and 4 Ni at 3.16 Å", "Ni2": "8 Sc (6 at 2.72 and 2 at 2.73 Å), 4 Ni (2 at 3.14 and 2 at 3.16 Å) and 2 Co at 3.15 Å", "Ni3": "8 Sc (2 at 2.72, 4 at 2.73 and 2 at 2.74 Å) and 6 Ni (2 at 3.13, 2 at 3.14 and 2 at 3.16 Å)"}, "lowest_mixture_of_other_formulas": [{"formula": "ScNi", "space_group": "Pm-3m", "share_of_atoms": 0.667, "formation_energy_eV_per_atom": -0.466, "structure_is_from": "the Materials Project"}, {"formula": "Sc2CoNi", "space_group": "P4/mmm", "share_of_atoms": 0.333, "formation_energy_eV_per_atom": -0.401, "structure_is_from": "Alexandria"}], "energy_above_that_mixture_meV_per_atom": 6}, "structure": {"cell": {"a": 4.462, "b": 13.379, "c": 6.28}, "sites": [["Sc", "4k", 0, 0, 0.2488], ["Sc", "8n", 0, 0.3333, 0.249], ["Co", "2b", 0.5, 0, 0], ["Ni", "2c", 0.5, 0, 0.5], ["Ni", "4i", 0, 0.1664, 0], ["Ni", "4j", 0, 0.1677, 0.5]], "relaxed_in": "r²SCAN", "before_relaxation": {"source": "a calculated one from the Alexandria database", "space_group": "Cmmm", "cell": {"a": 4.494, "b": 13.455, "c": 6.263}, "sites": [["Sc", "4k", 0, 0, 0.2474], ["Sc", "8n", 0, 0.3351, 0.2483], ["Co", "2b", 0.5, 0, 0], ["Ni", "2c", 0.5, 0, 0.5], ["Ni", "4i", 0, 0.1661, 0], ["Ni", "4j", 0, 0.1679, 0.5]]}}, "notes_on_the_results": {"notes": ["The relaxed crystal is itself among the listed phases, one from Alexandria."]}, "run_times": {"relaxation_and_ground_state": ["The learned potential PET-OMat, first guess at the structure, which DFT may not use (12 atoms): 9 s on 4 vCPUs (AMD EPYC).", "r²SCAN single point, 6 runs (12 atoms): from 11 s (162 k-points, light settings) to 39 s (200 k-points, spin-polarised, light settings) on 4 vCPUs, summing to 2.4 min.", "r²SCAN single point, 7 runs (spin-polarised): from 15 s (24 atoms, 81 k-points, light settings) to 45 s (24 atoms, 252 k-points) on 16 vCPUs (AMD EPYC), summing to 3.2 min.", "r²SCAN relaxation, 3 runs (spin-polarised): from 27 s (12 atoms, 192 k-points, 5 steps) to 1.8 min (24 atoms, 252 k-points, 4 steps) on 16 vCPUs (AMD EPYC), summing to 2.8 min.", "r²SCAN relaxation (24 atoms, 96 k-points, spin-polarised, 6 steps): 16 min on 16 vCPUs (AMD EPYC).", "r²SCAN relaxation (24 atoms, 252 k-points, spin-polarised, 4 steps): 11 min on 32 vCPUs (AMD EPYC).", "r²SCAN single point, 2 runs (24 atoms, 252 k-points, spin-polarised): 9.0 to 9.9 min each on 16 vCPUs (AMD EPYC).", "r²SCAN single point with band energies (24 atoms, 252 k-points, bands at 133 k-points, spin-polarised): 88 s on 16 vCPUs (AMD EPYC).", "Together these used 17 vCPU-hours."]}}